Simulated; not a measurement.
{"formula": "RbNaMoO4", "space_group": "P2_1/m", "property": "spin–orbit splittings at the band edges", "method": {"name": "r²SCAN with spin–orbit coupling", "program": "dft", "known_error": "In our tests on 11 semiconductors with no atom heavier than tellurium, r²SCAN's split-off energies were typically 5% under the measured ones (in Carrier and Wei, arXiv:cond-mat/0403409), while its gaps are usually too narrow, and its spin splittings have had only one test against measurement (Sakano et al., arXiv:1205.3005)."}, "notes": ["The bands, and so the gap, were made self-consistent with spin–orbit coupling, with no atom moved.", "The crystal has an inversion, which with time reversal keeps every level twofold, so no band's spins are split.", "Coordinates of k are in the reciprocal axes of the conventional cell.", "The remaining notes are on the crystal's structure and ground state.", "In a wide-gap oxide of Ti, V, Nb, Ta, Mo or W, the gap in r²SCAN is typically 0 to 15% below the measured edge of absorption, by our tests."], "structure": {"cell": {"a": 6.077, "b": 6.172, "c": 7.407, "beta": 106.78}, "sites": [["Rb", "2e", 0.2222, 0.25, 0.4451], ["Na", "2e", 0.3092, 0.25, 0.9691], ["Mo", "2e", 0.7659, 0.25, 0.8419], ["O", "2e", 0.9349, 0.25, 0.6828], ["O", "2e", 0.9541, 0.25, 0.0722], ["O", "4f", 0.4212, 0.5231, 0.1954]], "relaxed_in": "r²SCAN", "starting_structure": "a calculated one from the Alexandria database"}, "values": {"r²SCAN_gap_without_the_coupling_eV": 4.94, "r²SCAN_gap_with_the_coupling_eV": 4.93, "valence_top_at": "near k = (0.17, 0, 0.08)", "conduction_bottom_at": "Γ", "valence_spin_splitting_meV": 0, "valence_spin_splitting_coefficient_α_eV_Å": 0, "conduction_spin_splitting_meV": 0, "conduction_spin_splitting_coefficient_α_eV_Å": 0}, "ground_state": {"method": "r²SCAN", "program": "dft", "energy_above_hull_meV_per_atom": 57, "magnetic_order": "none"}, "notes_on_the_results": {"notes": ["Without the coupling, neither edge is a threefold level that lies clear of the other bands, so no split-off energy is given."]}, "run_times": {"this_property": ["r²SCAN+SOC single point with band energies (14 atoms, 36 k-points, with a search for the band edges over many further k-points): 19 s on 16 vCPUs (Intel Xeon)."]}}